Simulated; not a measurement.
{"formula": "Ag6AuSb", "space_group": "P4/mmm", "property": "Mössbauer parameters", "of": {"nucleus": "121Sb"}, "method": {"name": "r²SCAN", "program": "dft", "known_error": "In our tests its isomer shifts missed 16 measured ones by 0.5 mm/s on average, and its quadrupole couplings missed 83 measured ones of various elements, three of them Sb's, by 10% in the median."}, "notes": ["The parameters are for atoms at rest. Velocities are for the γ ray of 37.13 keV. The coupling is eQVzz, for the ground level's tabulated quadrupole moment Q of −543 mb (Stone, IAEA, INDC(NDS)-0833, 2021).", "The isomer shift is against InSb, from the density at the nucleus by a straight line that is fitted to the measured shifts of 16 sites. In our tests that line put InSb itself at +0.47 mm/s, and not at zero. How well it ranks similar crystals hasn't been tested.", "Spin–orbit coupling is left out, which can move the gradients at and beside Au and Sb. In our tests it moved some heavy elements' by next to nothing, and Bi's in Bi₂Se₃ by over half."], "caution": "Some of these results are doubtful; see the notes after them.", "values": {"sites": {"Sb": {"isomer_shift_mm_per_s": -1.53, "quadrupole_coupling_mm_per_s": 2.44, "Vzz_1e21_V_per_m2": -5.57, "asymmetry": 0, "Vzz_axis": "along c"}}}, "structure": {"cell": {"a": 5.863, "c": 4.263}, "sites": [["Ag", "2e", 0, 0.5, 0.5], ["Ag", "4j", 0.2433, 0.2433, 0], ["Au", "1b", 0, 0, 0.5], ["Sb", "1d", 0.5, 0.5, 0.5]], "relaxed_in": "r²SCAN", "starting_structure": "a calculated one from the Alexandria database"}, "ground_state": {"method": "r²SCAN", "program": "dft", "energy_above_hull_meV_per_atom": 45, "magnetic_order": "none"}, "notes_on_the_results": {"notes": ["At Sb, a coarser mesh of k-points changes the quadrupole coupling by 0.37 mm/s.", "By Löwdin's projections, Sb's valence shell holds 1.83 s and 3.90 p electrons, of which the p orbital along the axis of Vzz holds 1.36 electrons, and the two across it 1.27 each on average. These counts move charge from anions to cations, so they compare only between sites with like neighbours, and to about 0.03 electron. In our tests an imbalance of under 0.2 electron followed the gradient poorly. In a few test crystals an s electron was worth about −19 mm/s of shift, and a p electron +1."]}, "run_times": {"this_property": ["r²SCAN single point with electric field gradients (8 atoms, 2,548 k-points): 16 s on 16 vCPUs (AMD EPYC).", "r²SCAN single point with electric field gradients (8 atoms, 1,296 k-points): 31 s on 4 vCPUs (AMD EPYC).", "r²SCAN single point (8 atoms, 588 k-points): 24 s on 4 vCPUs (AMD EPYC).", "Together these used 7.9 vCPU-minutes."]}}